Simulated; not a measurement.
{"formula": "PbTe", "space_group": "P6_3/mmc", "property": "Seebeck coefficient against doping and temperature", "of": {"carriers": "electrons"}, "method": {"name": "Boltzmann equation at a constant relaxation time, on r²SCAN's bands with spin–orbit coupling and without rVV10", "program": "The DFT code and BoltzTraP2 26.3.1", "known_error": "In our tests on six undoped semimetals at 300 K, it had the wrong sign in four, and missed the measured coefficients by 9 to 177 μV/K. In later tests with the DFT code on ScAs and WSi₂, whose bands overlap by over 1 eV, it had the right signs, and missed their small coefficients by up to 7 μV/K. Our only test on a doped crystal whose bands overlap by over 0.1 eV in r²SCAN was Cu₃SbSe₄, which is really a semiconductor, and there it missed measured coefficients by up to 340 μV/K. Our checks add no k-points between the lines that a note describes, so a value can occasionally be off by several times what they show, above all where many bands cross near an edge, as in a supercell."}, "notes": ["Each mass is that of one parabolic band with as many electrons and the same conductivity or Seebeck coefficient. Those are of the electrons alone, and count the undoped crystal's own among them.", "The values without an axis are for grains of all orientations side by side.", "While one sign of carrier conducts, the coefficient depends on how the relaxation time changes with energy, and not on its length. The second set of values has scattering in proportion to the density of states, which in doped crystals missed measurements by more, nearly always falling short, and sometimes had the wrong sign. Among undoped semimetals it had the measured sign in CoSi, NbP, NbAs, TaAs and ScAs, but on r²SCAN's bands not in Fe₂VAl.", "Doping only moves the Fermi level in the static crystal's bands, which is crude at 10²¹ per cm³. Phonon drag and polarons are left out, and whether the crystal can be so doped or so heated isn't calculated.", "The remaining notes are on the crystal's structure and ground state.", "Without spin–orbit coupling, the gap in r²SCAN+rVV10 of a compound of Pb, Bi or Po can be far wider than the real one, as it is in PbTe and Bi₂Te₃.", "With spin–orbit coupling a gap in r²SCAN+rVV10 is usually too narrow, so it needn't be nearer the real one than the gap without."], "caution": "Some of these results are doubtful; see the notes after them.", "structure": {"cell": {"a": 4.421, "c": 8.128}, "sites": [["Pb", "2c", "1/3", "2/3", 0.25], ["Te", "2a", 0, 0, 0]], "relaxed_in": "r²SCAN+rVV10", "starting_structure": "a calculated one from the Alexandria database"}, "values": {"net_doping_per_cm3": [1e+18, 1e+19, 1e+20, 1e+21], "seebeck_coefficient_microvolt_per_K": {"300 K": [null, 3, -37, -22], "600 K": [6, -1, -53, -44], "900 K": [1, -3, -45, -67]}, "seebeck_coefficient_with_scattering_by_density_of_states_microvolt_per_K": {"300 K": [-75, -68, -3, 1], "600 K": [-53, -50, -19, 3], "900 K": [-43, -42, -27, 4]}, "seebeck_coefficient_by_axis_microvolt_per_K": {"a": {"300 K": [44, 32, -41, -23], "600 K": [32, 23, -51, -47], "900 K": [18, 13, -38, -71]}, "c": {"300 K": [null, null, null, -20], "600 K": [-14, -19, -55, -41], "900 K": [-13, -17, -51, -63]}}, "conductivity_over_relaxation_time_1e18_per_ohm_m_s": {"300 K": [12, null, 20, 99], "600 K": [17, 18, 22, 98], "900 K": [26, 26, 28, 97]}, "conductivity_over_relaxation_time_by_axis_1e18_per_ohm_m_s": {"a": {"300 K": [7.9, 7.6, 12, 70], "600 K": [12, 12, 14, 69], "900 K": [17, 17, 18, 68]}, "c": {"300 K": [null, null, 36, 160], "600 K": [29, 30, 38, 160], "900 K": [42, 42, 47, 150]}}, "undoped_seebeck_coefficient_microvolt_per_K": {"300 K": null, "600 K": 7, "900 K": 2}, "undoped_seebeck_coefficient_with_scattering_by_density_of_states_microvolt_per_K": {"300 K": -76, "600 K": -54, "900 K": -43}, "undoped_seebeck_coefficient_by_axis_microvolt_per_K": {"a": {"300 K": 45, "600 K": 33, "900 K": 19}, "c": {"300 K": null, "600 K": -13, "900 K": -12}}, "undoped_conductivity_over_relaxation_time_1e18_per_ohm_m_s": {"300 K": 12, "600 K": 17, "900 K": 25}, "undoped_conductivity_over_relaxation_time_by_axis_1e18_per_ohm_m_s": {"a": {"300 K": 7.9, "600 K": 12, "900 K": 17}, "c": {"300 K": null, "600 K": 29, "900 K": 42}}, "undoped_carriers_of_each_sign_per_cm3": {"300 K": 3.1e+19, "600 K": 6.1e+19, "900 K": 1.1e+20}, "fermi_level_above_the_conduction_band_bottom_eV": {"300 K": [0.19, 0.2, 0.32, 0.73], "600 K": [0.24, 0.24, 0.32, 0.71], "900 K": [0.28, 0.28, 0.33, 0.7]}, "conductivity_mass_in_electron_masses": {"300 K": [0.096, null, 0.14, 0.28], "600 K": [0.13, 0.13, 0.15, 0.29], "900 K": [0.16, 0.16, 0.18, 0.29]}, "seebeck_mass_in_electron_masses": {"300 K": [null, 0.19, null, 0.72], "600 K": [0.25, 0.25, 0.31, 0.74], "900 K": [0.33, 0.33, 0.37, 0.76]}, "highest_power_factor_over_relaxation_time_1e10_W_per_m_K2_s": {"300 K": null, "600 K": 19, "900 K": 43}, "doping_at_that_power_factor_per_cm3": {"300 K": null, "600 K": 1e+21, "900 K": 1e+21}, "seebeck_coefficient_at_that_power_factor_microvolt_per_K": {"300 K": null, "600 K": -44, "900 K": -67}, "overlap_of_these_bands_eV": 0.24}, "ground_state": {"method": "r²SCAN+rVV10", "program": "dft", "energy_above_hull_meV_per_atom": 110, "magnetic_order": "none"}, "notes_on_the_results": {"notes": ["The undoped crystal's own electrons and holes change the coefficient by 10 μV/K or more up to 10¹⁹ per cm³ at 300 K, up to 10²⁰ at 600 K and up to 10²⁰ at 900 K, and the second set's often at heavier doping and lower temperature too. Those values, of which some even have their sign reversed, hang on the overlap, and on giving electrons and holes the same relaxation time. r²SCAN can close a real gap. HSE06 gives these bands no gap.", "The bands have an overlap of 0.24 eV, against a gap of 0.42 eV without spin–orbit coupling. A narrow gap or an overlap can change much with the method, and these results with it.", "Within 0.3 eV of their bottom, the conduction bands have minima at M (3 valleys). Valleys with a barrier of under 15 meV between them count as one. Where two bands cross, the interpolation can make the crossing look like a valley.", "The sums count the calculated bands' states within 1.2 eV of the band edges, with BoltzTraP2's limit on the Fermi function's argument (fd._FD_XMAX) set to 60. For the second set, our script finds the mean squared velocity at each energy in bins of 0.005 meV, on up to eight randomly shifted k-meshes.", "BoltzTraP2 interpolated the bands from 2,667 k-points that symmetry leaves distinct, and misses further points near the edges by about 1 meV. The crystal's lattice planes lie up to 8.1 Å apart, so each k-point near a band edge was put on a line of 20 across the zone, at right angles to those planes. As a check, the sums were repeated with lines of half as many, and with a Fourier series that is smoother from one line to the next, and on a coarser mesh of the interpolated bands, each time with other random shifts. That changes the given tables of Seebeck coefficients and conductivities by 5% or less, with a coefficient's size taken as at least 86 μV/K and at most 500. Any that it changes by over 5%, or doesn't give, is null, as is an axis's coefficient wherever its conductivity is. So is any mass or power factor that rests on one, or itself changes by over 10%, or whose best doping isn't settled.", "The undoped values hang on the overlap, and the coefficient above all on the assumption that electrons and holes have the same relaxation time. At 600 and 900 K the two sets disagree even in its sign, so the bands alone don't settle it.", "The highest power factor is sought among the dopings of 10¹⁷ to 10²¹ per cm³ that give the coefficient the carriers' own sign, and leave the Fermi level within 0.5 eV of the overlap. At 600 and 900 K it is still rising at one of those limits. At 600 and 900 K its coefficient is under 100 μV/K in size, so the carriers' own conduction of heat would leave a poor thermoelectric.", "The remaining notes are on the crystal's structure and ground state.", "The crystal lies 110 meV per atom above another structure of this formula, a measured one (COD 9011358) in space group Fm-3m."]}, "run_times": {"this_property": ["r²SCAN single point, 2 runs (4 atoms): 5 s (75 k-points) and 7 s (405 k-points) on 4 vCPUs (AMD EPYC).", "r²SCAN single point with band energies, 3 runs (4 atoms, 196 k-points): from 6 s (bands at 46 k-points) to 8 s (bands at 91 k-points) on 4 vCPUs (AMD EPYC), summing to 20 s.", "r²SCAN+SOC single point with band energies (4 atoms, 196 k-points, bands at 36 k-points): 33 s on 4 vCPUs (Intel Xeon).", "r²SCAN+SOC single point with band energies, 3 runs (4 atoms, 196 k-points): from 11 s (bands at 175 k-points) to 23 s (bands at 250 k-points) on 16 vCPUs (Intel Xeon), summing to 46 s.", "r²SCAN+SOC single point with band energies, 9 runs (4 atoms, 196 k-points): from 39 s to 2.9 min (both of those: bands at 233 k-points) on 4 vCPUs (Intel Xeon), summing to 16 min.", "BoltzTraP2, band interpolation and Boltzmann transport, 4 runs (4 atoms, 7 bands): from 78 s to 3.2 min (both of those: 2,667 irreducible k-points) on 4 vCPUs (AMD EPYC), summing to 9.4 min.", "BoltzTraP2, band interpolation and search for valleys (4 atoms, 7 bands, 578 irreducible k-points): 31 s on 4 vCPUs (Intel Xeon).", "Together these used 2.0 vCPU-hours."]}}